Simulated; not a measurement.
{"formula": "CaFeV(P2O7)2", "space_group": "P1", "property": "band gap", "method": {"name": "HSE06, without phonons or spin–orbit coupling", "program": "dft", "known_error": "In our tests on 44 magnetic insulators of 3d metals, HSE06 missed the measured gap, mostly an edge of absorption, by 0.7 eV on average, and was usually too wide."}, "notes": ["The least direct gap is taken within one spin.", "Excitations within a partly filled d shell can absorb light far below this gap.", "Coordinates of k are in the reciprocal axes of the conventional cell.", "The remaining notes are on the crystal's structure and ground state.", "r²SCAN+U can choose the wrong magnetic order, or give one to a crystal that really has none."], "caution": "The crystal's structure or ground state is in some doubt; see the notes after the results.", "values": {"band_gap_eV": 2.57, "gap_type": "indirect", "valence_top_at": "Γ", "conduction_bottom_at": "zone-boundary point k = (0.5, 0, 0.5)", "least_direct_gap_eV": 2.61, "least_direct_gap_at": "Γ", "sizes_of_the_largest_moments_within_atomic_spheres_μB": {"Fe": 4.07, "V": 1.54}}, "structure": {"cell": {"a": 4.835, "b": 7.156, "c": 7.981, "alpha": 89.87, "beta": 89.5, "gamma": 72.67}, "sites": [["Ca", "1a", -0.0031, -0.0028, 0.0043], ["Fe", "1a", 0.5705, 0.4806, 0.0793], ["V", "1a", 0.0146, 0.0104, 0.5669], ["P", "1a", 0.0145, 0.6218, 0.836], ["P", "1a", 0.1871, 0.2522, 0.2711], ["P", "1a", 0.4065, 0.2356, 0.763], ["P", "1a", 0.5747, 0.8566, 0.3352], ["O", "1a", 0.0691, 0.2383, 0.4427], ["O", "1a", 0.1821, 0.6465, 0.9945], ["O", "1a", 0.1963, 0.1112, 0.7712], ["O", "1a", 0.2243, 0.4569, 0.7224], ["O", "1a", 0.3692, 0.0272, 0.2138], ["O", "1a", 0.3845, 0.3785, 0.2614], ["O", "1a", 0.4031, 0.8477, 0.4924], ["O", "1a", 0.5446, 0.235, 0.9353], ["O", "1a", 0.6256, 0.1777, 0.6243], ["O", "1a", 0.638, 0.681, 0.2215], ["O", "1a", 0.7466, 0.5644, 0.8777], ["O", "1a", 0.8468, 0.9179, 0.3616], ["O", "1a", 0.9602, 0.2911, 0.1321], ["O", "1a", 0.9462, 0.8155, 0.7438]], "relaxed_in": "r²SCAN+U (U = 2.5 eV on Fe and 1 eV on V)", "starting_structure": "a calculated one from the Materials Project"}, "ground_state": {"method": "r²SCAN+U", "program": "dft", "energy_above_hull_meV_per_atom": 19, "band_gap_eV": 1.31, "magnetic_order": "ferrimagnetic", "kind_of_order_is_decided_in_this_method": false}, "notes_on_the_results": {"notes": ["Both edges belong to the minority spin.", "The remaining notes are on the crystal's structure and ground state.", "The magnetic order is undecided, since the lowest states are too close to rank with confidence."]}, "run_times": {"this_property": ["HSE06 single point with band energies (21 atoms, 32 k-points, bands at 7 k-points, spin-polarised): 2.8 min on 16 vCPUs (Intel Xeon)."]}}